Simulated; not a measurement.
{"material": "amorphous SiO₂/largely crystalline HfO₂ with an oxide layer of 50% V and 50% W", "family": "dipole layers between amorphous silica and largely crystalline hafnia", "design": {"dopant": "V", "codopant": "W", "share": 50}, "added_cations_1e14_per_cm2": {"V": 3.63, "W": 3.63}, "method": "Learned potentials made this structure. NEP89 quenched the two films, and PET-MAD relaxed them, and then, with every mass set to 25 u, melted the middle of the stack at 5000 K, held it at 3200 K for 4.5 ps, cooled it to 1400 K in 9 ps and then to 100 K, and relaxed it. r²SCAN at 500 eV (PAW, Γ point, dipole correction) then relaxed it for up to 12 steps, towards 0.12 eV/Å. Atoms tagged 0 stayed where the potentials put them, and those tagged 2 moved as one body. The undoped stacks' and crystalline oxides' values were calculated beforehand in the DFT code, with the same PAW files. A threshold shift is the vacuum step of a blank, which is the same stack with a layer of HfO₂, less this stack's. Each film's order is measured by the strongest Bragg peak of its outermost 12 cations, which is 1 in a perfect crystal. With only that many atoms, even a glass has a sizeable peak by chance. They are mostly atoms that are held during the melt, so either film can be less ordered nearer the layer. A cell counts only if a chain of bonds to oxygen joins the silica to the hafnia. By our own rule, a bond is within 1.25 times the sum of two covalent radii, or 3.1 Å for Ag, Cd, Hg, Tl, Pb, Bi and Po. This test wasn't applied to the blank's cells, or to those of the check against measurements.", "check_against_measurements": "This method missed its check: for six elements, differences between mean shifts were 0.32 V off, where 0.25 was allowed and predicting no change gives 0.44. That supports a large change's direction, and not its size. The other quantities are unchecked. No measured shift was compared for V. No measured shift was compared for W.", "limits": "There is no silicon channel, gate metal or fixed charge, and the layer was put at the interface by hand. The potentials have no explicit long-range electrostatics. PET-MAD's energies favour large dipoles more than r²SCAN's do, so it probably exaggerates differences between layers. The slab's free faces can set its gap. The melt's height is fixed by an assumed volume for each oxide, which the added thickness mostly repeats.", "zero_of_the_shifts": "The blank only adds HfO₂ to HfO₂, which should shift nothing, yet its vacuum step lies 0.26 ± 0.05 V from that of the stack with no layer, for an unknown cause. So the zero of these shifts is unsure by about that much, and those from the blank were mostly more negative than the measured ones. This layer's mean shift is negative from the blank and positive from the stack with no layer, so the calculation doesn't show which way it moves a threshold.", "threshold_shift_of_all_cells_V": {"mean": -0.227, "standard_error": 0.069, "cells": 107, "mean_from_the_stack_with_no_layer": 0.031}, "r2SCAN": {"vacuum_step_hafnia_less_silica_eV": -2.119, "slab_gap_eV": 1.03, "highest_filled_state_shares": {"Si": 0.03, "O": 0.95, "Hf": 0.01, "W": 0.0, "V": 0.01}, "lowest_empty_state_shares": {"Si": 0.0, "O": 0.23, "Hf": 0.04, "W": 0.01, "V": 0.72}, "threshold_shift_V": -0.282, "largest_force_left_eV_per_angstrom": 0.108, "dopants": {"V": {"effective_coordination_number": 3.92, "oxygen_bond_angstrom": 1.718, "share_of_its_oxygens_on_Si": 0.24, "share_of_its_oxygens_on_Hf": 0.65}, "W": {"effective_coordination_number": 4.66, "oxygen_bond_angstrom": 1.845, "share_of_its_oxygens_on_Si": 0.11, "share_of_its_oxygens_on_Hf": 0.61}}, "strongest_Bragg_peak_of_the_outermost": {"Hf": 1.0, "Si": 0.6}, "fewest_bonds_to_cut_to_part_the_films": 4, "Si_O_Si_bridges": 43, "oxygens_on_one_Si": 10, "O_O_bonds": 0}, "structure_from_the_learned_potentials": {"cell_angstrom": [10.5, 10.5, 30.0], "elements": "Si O O O O O Si Si Si O O Si O O O O Si O Si O O Si Si O O O Si O O Si O O Si Si O Si O Si O O Si Si Si O O O O O Si O O O O O O O O O Si O O O Si O Si O Si O O O Si O Hf Hf Hf O O O O O O O O O O O O Hf Hf Hf O O Hf Hf Hf O Hf Hf O Hf Hf O O O O O Hf O O O Hf Hf O Hf O O O Hf O Hf O O O O O O O O Hf O O O O O O Hf Hf Hf O Hf O O O O W O O V O O O W V W V O O O O O O O O O O W V O O O O O O O", "tags": "111000101110100101011000000101000111100011001001010100101011011010010101222211222112211111121122212121211122111121112212211112222212212122211122111111111111111111111111111111", "positions_angstrom": [[8.556, 3.94, 10.449], [9.225, 5.158, 9.598], [3.379, 7.707, 9.627], [1.648, 9.165, 5.415], [3.771, 7.743, 5.038], [7.476, 1.032, 5.678], [1.761, 0.065, 16.02], [8.667, 5.42, 8.092], [7.038, 5.653, 12.468], [2.342, 0.634, 14.627], [7.303, 3.598, 9.485], [5.131, 8.196, 5.824], [10.353, 0.406, 12.487], [7.151, 5.95, 7.972], [3.136, 3.356, 6.981], [7.239, 7.004, 11.623], [9.757, 3.975, 6.069], [7.964, 4.536, 11.814], [4.71, 3.02, 6.953], [3.394, 4.455, 11.226], [1.858, 4.379, 9.143], [0.182, 9.459, 6.031], [2.316, 7.725, 5.734], [6.136, 0.165, 7.701], [9.752, 8.157, 5.694], [8.655, 4.036, 7.258], [6.038, 0.501, 6.141], [1.199, 8.906, 11.107], [9.465, 2.635, 5.264], [1.902, 4.816, 10.728], [4.958, 1.707, 6.015], [1.26, 6.576, 5.315], [10.224, 6.617, 5.879], [2.435, 7.861, 10.946], [7.164, 7.692, 16.562], [6.127, 2.554, 9.725], [9.003, 8.947, 11.42], [5.891, 5.716, 6.983], [1.317, 1.88, 8.282], [0.708, 3.971, 6.786], [6.164, 10.242, 9.258], [4.606, 3.868, 12.061], [0.189, 0.71, 8.441], [9.818, 6.382, 7.451], [6.269, 9.28, 12.085], [0.458, 9.828, 7.607], [9.933, 0.17, 5.316], [6.78, 1.091, 9.901], [9.016, 1.282, 6.032], [1.558, 3.923, 16.576], [6.062, 6.858, 5.809], [10.37, 0.256, 9.923], [9.345, 1.273, 7.652], [4.539, 5.926, 7.874], [2.07, 1.614, 11.93], [2.402, 7.455, 7.344], [7.086, 8.946, 9.644], [9.585, 5.311, 5.141], [10.364, 9.853, 11.272], [0.817, 4.077, 11.609], [4.741, 8.423, 7.395], [4.245, 0.286, 12.663], [7.452, 8.556, 11.202], [5.104, 2.772, 8.497], [4.719, 9.583, 11.672], [5.697, 9.625, 5.318], [1.774, 3.389, 7.851], [1.757, 6.407, 11.07], [5.662, 4.224, 6.383], [5.512, 5.122, 12.538], [3.788, 7.325, 8.151], [4.752, 10.019, 10.086], [4.381, 4.52, 24.523], [7.881, 9.772, 24.541], [6.131, 1.856, 23.426], [7.881, 0.74, 23.148], [3.168, 7.187, 21.198], [6.242, 2.193, 21.239], [6.132, 8.478, 24.91], [4.382, 3.267, 22.938], [7.885, 8.522, 22.955], [2.482, 2.281, 21.249], [6.211, 9.97, 21.421], [6.129, 5.667, 24.955], [6.128, 0.421, 24.962], [5.859, 9.159, 19.16], [9.694, 4.668, 21.163], [4.322, 2.709, 20.685], [6.553, 0.627, 19.772], [10.449, 3.897, 17.686], [6.126, 7.36, 21.243], [4.381, 0.74, 23.141], [2.553, 6.396, 19.492], [9.638, 0.804, 18.237], [4.38, 9.774, 24.538], [0.88, 0.741, 23.141], [0.881, 4.521, 24.528], [9.83, 6.236, 19.764], [4.383, 8.519, 22.954], [8.096, 3.44, 20.828], [7.879, 4.52, 24.526], [3.341, 9.079, 19.294], [2.631, 0.424, 24.959], [3.822, 4.618, 20.046], [7.839, 2.138, 19.166], [6.571, 4.908, 20.522], [2.632, 7.11, 23.435], [9.627, 3.228, 24.901], [9.59, 2.101, 21.306], [4.969, 6.383, 15.554], [7.402, 3.465, 17.545], [0.707, 3.23, 20.834], [9.634, 8.48, 24.911], [4.629, 8.645, 20.884], [1.089, 4.757, 19.416], [0.346, 2.305, 19.003], [7.882, 5.995, 23.143], [9.63, 1.858, 23.43], [10.364, 6.276, 17.54], [9.632, 7.111, 23.436], [2.633, 5.668, 24.956], [0.914, 7.331, 19.772], [8.133, 10.153, 17.132], [9.267, 7.33, 21.328], [8.422, 10.235, 19.841], [2.632, 3.228, 24.893], [0.876, 3.268, 22.944], [9.632, 0.423, 24.962], [2.631, 1.857, 23.424], [7.88, 3.268, 22.941], [8.955, 4.661, 16.22], [9.631, 5.668, 24.956], [0.882, 5.993, 23.142], [1.623, 8.917, 15.872], [0.881, 8.518, 22.954], [0.045, 2.415, 12.436], [0.881, 9.775, 24.537], [6.132, 7.11, 23.434], [6.13, 3.226, 24.895], [7.752, 8.56, 20.844], [8.732, 4.47, 18.86], [8.304, 7.542, 18.952], [4.382, 5.993, 23.137], [2.631, 8.48, 24.908], [4.347, 10.105, 18.105], [1.092, 6.154, 14.932], [4.114, 2.855, 13.264], [5.457, 5.01, 19.281], [0.463, 0.689, 16.67], [1.431, 3.035, 13.986], [4.368, 0.895, 19.788], [8.792, 8.532, 17.378], [8.173, 4.165, 14.791], [5.542, 7.052, 16.982], [3.079, 1.45, 13.199], [6.888, 3.321, 15.55], [6.414, 5.385, 17.714], [2.352, 6.849, 17.388], [5.743, 0.737, 17.765], [9.119, 2.413, 17.085], [4.602, 6.611, 18.697], [7.597, 5.65, 14.016], [3.382, 4.666, 14.765], [10.261, 9.22, 18.173], [5.514, 3.324, 18.762], [0.956, 7.234, 16.337], [1.85, 4.387, 14.923], [9.341, 2.623, 10.866], [5.429, 2.858, 11.132], [3.62, 8.404, 11.955], [9.687, 8.049, 15.867], [9.17, 3.17, 13.868], [3.001, 0.326, 17.102], [4.618, 8.697, 16.893]]}, "structure_after_r2SCAN": {"cell_angstrom": [10.5, 10.5, 30.0], "elements": "Si O O O O O Si Si Si O O Si O O O O Si O Si O O Si Si O O O Si O O Si O O Si Si O Si O Si O O Si Si Si O O O O O Si O O O O O O O O O Si O O O Si O Si O Si O O O Si O Hf Hf Hf O O O O O O O O O O O O Hf Hf Hf O O Hf Hf Hf O Hf Hf O Hf Hf O O O O O Hf O O O Hf Hf O Hf O O O Hf O Hf O O O O O O O O Hf O O O O O O Hf Hf Hf O Hf O O O O W O O V O O O W V W V O O O O O O O O O O W V O O O O O O O", "tags": "111000101110100101011000000101000111100011001001010100101011011010010101222211222112211111121122212121211122111121112212211112222212212122211122111111111111111111111111111111", "positions_angstrom": [[8.604, 3.951, 10.476], [9.252, 5.156, 9.592], [3.413, 7.744, 9.629], [1.648, 9.165, 5.415], [3.771, 7.743, 5.038], [7.476, 1.032, 5.678], [2.125, 0.41, 16.208], [8.667, 5.42, 8.092], [7.153, 5.737, 12.473], [2.531, 0.964, 14.747], [7.368, 3.585, 9.5], [5.131, 8.196, 5.824], [10.514, 0.537, 12.514], [7.151, 5.95, 7.972], [3.136, 3.356, 6.981], [7.384, 7.068, 11.611], [9.757, 3.975, 6.069], [8.019, 4.571, 11.837], [4.71, 3.02, 6.953], [3.428, 4.572, 11.306], [1.919, 4.378, 9.15], [0.182, 9.459, 6.031], [2.316, 7.725, 5.734], [6.136, 0.165, 7.701], [9.752, 8.157, 5.694], [8.655, 4.036, 7.258], [6.038, 0.501, 6.141], [1.236, 8.982, 11.119], [9.465, 2.635, 5.264], [1.953, 4.881, 10.713], [4.958, 1.707, 6.015], [1.26, 6.576, 5.315], [10.224, 6.617, 5.879], [2.459, 7.924, 10.936], [7.537, 8.126, 16.707], [6.148, 2.592, 9.712], [9.038, 9.106, 11.52], [5.891, 5.716, 6.983], [1.317, 1.88, 8.282], [0.708, 3.971, 6.786], [6.192, 10.272, 9.261], [4.697, 3.997, 12.06], [0.189, 0.71, 8.441], [9.818, 6.382, 7.451], [6.297, 9.291, 12.107], [0.458, 9.828, 7.607], [9.933, 0.17, 5.316], [6.776, 1.124, 9.92], [9.016, 1.282, 6.032], [1.895, 4.2, 16.68], [6.062, 6.858, 5.809], [10.377, 0.305, 9.936], [9.345, 1.273, 7.652], [4.539, 5.926, 7.874], [2.195, 1.811, 12.044], [2.402, 7.455, 7.344], [7.154, 9.01, 9.668], [9.585, 5.311, 5.141], [10.426, 9.963, 11.315], [0.846, 4.163, 11.587], [4.741, 8.423, 7.395], [4.324, 0.341, 12.674], [7.523, 8.636, 11.226], [5.104, 2.772, 8.497], [4.758, 9.61, 11.681], [5.697, 9.625, 5.318], [1.774, 3.389, 7.851], [1.771, 6.473, 11.038], [5.662, 4.224, 6.383], [5.612, 5.244, 12.536], [3.788, 7.325, 8.151], [4.786, 10.036, 10.099], [4.803, 4.988, 24.697], [8.303, 10.241, 24.716], [6.553, 2.324, 23.601], [8.303, 1.209, 23.323], [3.562, 7.64, 21.358], [6.668, 2.648, 21.418], [6.555, 8.946, 25.085], [4.804, 3.735, 23.113], [8.307, 8.99, 23.13], [2.907, 2.747, 21.435], [6.611, 10.414, 21.589], [6.551, 6.136, 25.13], [6.55, 0.89, 25.137], [6.24, 9.615, 19.325], [10.108, 5.105, 21.331], [4.745, 3.182, 20.882], [6.945, 1.08, 19.951], [10.837, 4.317, 17.829], [6.548, 7.813, 21.416], [4.803, 1.208, 23.315], [2.948, 6.807, 19.657], [10.038, 1.235, 18.437], [4.803, 10.243, 24.712], [1.303, 1.209, 23.316], [1.303, 4.99, 24.703], [10.232, 6.658, 19.927], [4.805, 8.988, 23.129], [8.516, 3.877, 20.993], [8.302, 4.988, 24.701], [3.739, 9.619, 19.492], [3.053, 0.892, 25.133], [4.238, 5.07, 20.218], [8.238, 2.567, 19.339], [6.97, 5.36, 20.696], [3.055, 7.578, 23.61], [10.05, 3.696, 25.076], [10.001, 2.546, 21.478], [5.306, 6.773, 15.747], [7.789, 3.873, 17.7], [1.127, 3.664, 20.998], [10.056, 8.949, 25.086], [5.034, 9.076, 21.056], [1.516, 5.184, 19.599], [0.739, 2.743, 19.179], [8.304, 6.464, 23.317], [10.052, 2.327, 23.605], [10.788, 6.564, 17.674], [10.055, 7.58, 23.611], [3.055, 6.137, 25.13], [1.314, 7.756, 19.881], [8.541, 10.593, 17.276], [9.695, 7.778, 21.489], [8.808, 10.667, 20.003], [3.054, 3.697, 25.068], [1.298, 3.736, 23.119], [10.054, 0.892, 25.137], [3.053, 2.326, 23.599], [8.303, 3.737, 23.116], [9.241, 5.021, 16.291], [10.053, 6.137, 25.131], [1.305, 6.461, 23.317], [2.028, 9.26, 16.082], [1.304, 8.987, 23.129], [0.152, 2.567, 12.515], [1.303, 10.243, 24.712], [6.554, 7.579, 23.609], [6.552, 3.694, 25.07], [8.172, 9.004, 21.025], [9.128, 4.894, 19.024], [8.696, 7.952, 19.116], [4.804, 6.462, 23.312], [3.053, 8.949, 25.083], [4.754, 10.565, 18.264], [1.557, 6.513, 15.071], [4.304, 2.973, 13.301], [5.871, 5.466, 19.447], [0.862, 1.056, 16.901], [1.608, 3.459, 14.032], [4.785, 1.408, 19.939], [9.183, 8.971, 17.558], [8.415, 4.429, 14.905], [5.92, 7.491, 17.138], [3.268, 1.582, 13.242], [7.184, 3.608, 15.772], [6.808, 5.824, 17.889], [2.772, 7.18, 17.56], [6.146, 1.191, 17.932], [9.513, 2.825, 17.263], [5.026, 7.078, 18.899], [7.738, 5.796, 14.016], [3.769, 4.804, 14.864], [10.616, 9.632, 18.404], [5.925, 3.789, 18.932], [1.378, 7.555, 16.497], [2.21, 4.678, 15.027], [9.401, 2.66, 10.973], [5.447, 2.969, 11.099], [3.639, 8.455, 11.965], [10.115, 8.406, 16.099], [9.343, 3.374, 13.98], [3.422, 0.731, 17.189], [4.996, 9.118, 17.066]]}, "notes_on_the_results": {"note": "This is one small cell. Its step scatters from cell to cell by 0.6 to 1.2 V, depending on the layer, so only the mean of many is a prediction. A state's shares are as the DFT code divides it among the atoms, and another division would give other shares. In 26 of the 107 cells in the mean, cutting 3 bonds or fewer would part the two films. The other 81 have a mean shift of −0.27 ± 0.08 V."}, "run_times": ["melt and quench of 2 cells with the learned potential PET-MAD, 64 runs (174 atoms): 2,150 to 5,982 s each on 4 vCPUs (AMD EPYC, Intel Xeon).", "r²SCAN relaxation, 128 runs (174 atoms): 134 to 1,128 s each on 16 vCPUs (AMD EPYC, Intel Xeon).", "HSE06 single point (174 atoms): 727 s on 16 vCPUs (AMD EPYC)."]}